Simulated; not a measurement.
{"formula": "Y2NiGe6", "space_group": "Amm2", "property": "orbital make-up of the electronic states", "method": {"name": "r²SCAN, with Löwdin's projections of the states", "program": "our DFT code", "known_error": "In our tests on 61 crystals, our DFT code and VASP agreed within 0.05 eV on a centre and 1 point on a share nine times in ten, but another choice of orbitals often changes a share by 10 to 60% of itself, and typically moves a centre by 0.1 eV, or by 0.3 for an early metal's d and 0.7 for a metal's p."}, "notes": ["Our DFT code projects the states on free atoms' orbitals, made orthogonal by Löwdin's method, and our own script averages over energy, so counts and shares are approximate.", "A shell's centre is the mean energy of the middle 80% of its filled states, over all its element's atoms, and its marks are the means around their 10% and 90% points. Its count includes its share of the bonds, so a formally empty shell has one too.", "Energies are from the Fermi level, and states are counted down to −12 eV, or −17 for Y 4d, Ge 4s and Ge 4p. A shell may have gaps between its marks, so its centre is a mean and needn't be a level. Weight in a distant band can pull a mark far out, and the centre too.", "Densities of states are of both spins, and are converged to about 5%, except beside narrow peaks and in dips. Those at the Fermi level are averaged over about 0.1 eV, so beside a steep edge they take in its tail.", "The rest of the states lies in shells that aren't named, such as most elements' outer s, or in no orbital, as between the atoms. Most metals' empty p shells aren't projected on, so their neighbours' counts and shares take in part of that weight.", "The d shell of Y is wide enough to take in part of the neighbours' states, so its weight in the filled states and at the Fermi level can be too high."], "values": {"filled_shells": {"Y 4d": {"electrons_per_atom": 2.2, "centre_eV": -2.8, "lower_mark_eV": -8.5, "upper_mark_eV": -0.5}, "Ni 3d": {"electrons_per_atom": 8.9, "centre_eV": -2.49, "lower_mark_eV": -4.0, "upper_mark_eV": -1.2}, "Ge 4s": {"electrons_per_atom": 1.4, "centre_eV": -8.73, "lower_mark_eV": -11.5, "upper_mark_eV": -4.1}, "Ge 4p": {"electrons_per_atom": 2.7, "centre_eV": -3.37, "lower_mark_eV": -8.3, "upper_mark_eV": -1.0}}, "states_at_the_fermi_level_per_eV_per_atom": 0.22, "mean_states_per_eV_per_atom_in_ranges_from_the_fermi_level": {"−1.5 to 0 eV": 0.48, "−0.3 to 0 eV": 0.24, "0 to 0.3 eV": 0.25, "0 to 1.5 eV": 0.28}, "shares_at_the_fermi_level_percent": {"Ge 4p": 47, "Y 4d": 31, "Ni 3d": 11, "Ge 4s": 7, "the rest": 4}, "states_at_the_fermi_level_per_eV_per_atom_of_its_element": {"Y 4d": 0.3, "Ni 3d": 0.22, "Ge 4s": 0.024, "Ge 4p": 0.16}}, "structure": {"cell": {"a": 4.046, "b": 3.974, "c": 21.409}, "sites": [["Y", "2a", 0, 0, 0], ["Y", "2a", 0, 0, 0.3341], ["Ni", "2b", 0.5, 0, 0.5576], ["Ge", "2a", 0, 0, 0.6133], ["Ge", "2a", 0, 0, 0.7285], ["Ge", "2b", 0.5, 0, 0.1139], ["Ge", "2b", 0.5, 0, 0.2298], ["Ge", "2b", 0.5, 0, 0.4506], ["Ge", "2b", 0.5, 0, 0.878]], "relaxed_in": "r²SCAN", "starting_structure": "a calculated one from the Materials Project"}, "ground_state": {"method": "r²SCAN", "program": "our DFT code", "energy_above_hull_meV_per_atom": 24, "magnetic_order": "none"}, "notes_on_the_results": {"notes": ["Within 1.5 eV of the Fermi level the density of states, per eV and atom and averaged over about 0.1 eV, is highest (0.79) at the lower end of that range. Within 1.5 eV of the Fermi level it is lowest (0.20) at +0.60 eV."]}, "run_times": {"this_property": ["Our DFT code, r²SCAN single point with density of states (9 atoms, 9×9×9 k-mesh, 4,624-point k-mesh for the density of states): 85 s on 16 vCPUs (AMD EPYC)."]}}